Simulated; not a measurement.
{"formula": "GaTiSbO6", "space_group": "P4_2nm", "property": "Seebeck coefficient against doping and temperature", "of": {"carriers": "holes"}, "method": {"name": "Boltzmann equation at a constant relaxation time, on HSE06's bands with spin–orbit coupling, as our own script fitted them to its levels and r²SCAN's", "program": "The DFT code and BoltzTraP2 26.3.1", "known_error": "In our only tests with gaps over 1 eV in r²SCAN, on three oxides and TiCoSb, whose gaps reach 2.2 eV, it fell short of all 14 measured coefficients, typically by a third. Our checks add no k-points between the lines that a note describes, so a value can occasionally be off by several times what they show, above all where many bands cross near an edge, as in a supercell."}, "notes": ["Each mass is that of one parabolic band with as many holes and the same conductivity or Seebeck coefficient.", "The values without an axis are for grains of all orientations side by side.", "While one sign of carrier conducts, the coefficient depends on how the relaxation time changes with energy, and not on its length. The second set of values has scattering in proportion to the density of states, which in doped crystals missed measurements by more, nearly always falling short, and sometimes had the wrong sign.", "The highest power factor is sought among the dopings of 10¹⁷ to 10²¹ per cm³ that give the coefficient the carriers' own sign, and leave the Fermi level within 0.5 eV of the gap.", "Doping only moves the Fermi level in the static crystal's bands, which is crude at 10²¹ per cm³. Phonon drag and polarons are left out, and whether the crystal can be so doped or so heated isn't calculated.", "The remaining notes are on the crystal's structure and ground state.", "The gap in r²SCAN is typically 20 to 30% too narrow, by our tests."], "values": {"net_doping_per_cm3": [1e+18, 1e+19, 1e+20, 1e+21], "seebeck_coefficient_microvolt_per_K": {"300 K": [543, 346, 163, 46], "600 K": [636, 438, 245, 90], "900 K": [692, 494, 298, 127]}, "seebeck_coefficient_with_scattering_by_density_of_states_microvolt_per_K": {"300 K": [495, 299, 121, 18], "600 K": [582, 384, 193, 43], "900 K": [632, 434, 239, 69]}, "seebeck_coefficient_by_axis_microvolt_per_K": {"a": {"300 K": [543, 346, 163, 48], "600 K": [637, 439, 246, 91], "900 K": [692, 494, 299, 127]}, "c": {"300 K": [544, 347, 164, null], "600 K": [634, 436, 243, 86], "900 K": [690, 492, 297, 129]}}, "conductivity_over_relaxation_time_1e18_per_ohm_m_s": {"300 K": [0.018, 0.18, 1.8, 15], "600 K": [0.017, 0.17, 1.7, 14], "900 K": [0.016, 0.16, 1.5, 13]}, "conductivity_over_relaxation_time_by_axis_1e18_per_ohm_m_s": {"a": {"300 K": [0.02, 0.2, 2.0, 17], "600 K": [0.019, 0.19, 1.8, 16], "900 K": [0.017, 0.17, 1.7, 15]}, "c": {"300 K": [0.015, 0.15, 1.5, 12], "600 K": [0.014, 0.14, 1.4, 11], "900 K": [0.012, 0.12, 1.2, 10]}}, "fermi_level_below_the_valence_band_top_eV": {"300 K": [-0.1, -0.04, 0.04, 0.22], "600 K": [-0.25, -0.13, 0.0, 0.2], "900 K": [-0.43, -0.26, -0.07, 0.18]}, "conductivity_mass_in_electron_masses": {"300 K": [1.5, 1.5, 1.6, 1.9], "600 K": [1.6, 1.6, 1.7, 2.0], "900 K": [1.8, 1.8, 1.8, 2.1]}, "seebeck_mass_in_electron_masses": {"300 K": [1.5, 1.5, 1.5, 1.5], "600 K": [1.5, 1.5, 1.5, 1.6], "900 K": [1.5, 1.6, 1.6, 1.6]}, "highest_power_factor_over_relaxation_time_1e10_W_per_m_K2_s": {"300 K": 4.9, "600 K": 13, "900 K": 22}, "doping_at_that_power_factor_per_cm3": {"300 K": 2e+20, "600 K": 4e+20, "900 K": 7e+20}, "seebeck_coefficient_at_that_power_factor_microvolt_per_K": {"300 K": 130, "600 K": 140, "900 K": 147}, "gap_of_these_bands_eV": 3.43}, "structure": {"cell": {"a": 4.601, "c": 9.058}, "sites": [["Ga", "2a", 0, 0, 0], ["Ti", "2a", 0, 0, 0.3315], ["Sb", "2a", 0, 0, 0.6673], ["O", "4c", 0.1945, 0.1945, 0.1687], ["O", "4c", 0.1947, 0.1947, 0.4989], ["O", "4c", 0.197, 0.197, 0.8333]], "relaxed_in": "r²SCAN", "starting_structure": "a calculated one from the Alexandria database"}, "ground_state": {"method": "r²SCAN", "program": "dft", "energy_above_hull_meV_per_atom": 12, "magnetic_order": "none"}, "notes_on_the_results": {"notes": ["The bands are r²SCAN's, corrected by a fit to HSE06's own levels at 36 k-points. Near the edges the fit misses a point that is left out of it by about 3 meV, on average.", "The bands have a gap of 3.43 eV, against a gap of 2.12 eV in r²SCAN with spin–orbit coupling.", "Within 0.3 eV of their top, the valence bands have maxima at Γ (one valley).", "The sums count the calculated bands' states within 1.2 eV of the band edges, with BoltzTraP2's limit on the Fermi function's argument (fd._FD_XMAX) set to 60. For the second set, our script finds the mean squared velocity at each energy in bins of 0.005 meV, on up to eight randomly shifted k-meshes.", "BoltzTraP2 interpolated the bands from 281 k-points that symmetry leaves distinct, and misses further points near the edges by about 1 meV. The crystal's lattice planes lie up to 9.1 Å apart, so each k-point near a band edge was put on a line of 12 across the zone, at right angles to those planes. As a check, the sums were repeated with lines of half as many, and with a Fourier series that is smoother from one line to the next, each time with other random shifts. That changes the given tables of Seebeck coefficients and conductivities by 5% or less, with a coefficient's size taken as at least 86 μV/K and at most 500. Any that it changes by over 5%, or doesn't give, is null, as is an axis's coefficient wherever its conductivity is. So is any mass or power factor that rests on one, or itself changes by over 10%, or whose best doping isn't settled."]}, "run_times": {"this_property": ["r²SCAN+SOC single point with band energies, 5 runs (18 atoms, 75 k-points): from 11 s (bands at 5 k-points) to 30 s (bands at 30 k-points) on 16 vCPUs, summing to 1.8 min.", "Gaussian-process model of a hybrid's correction to the bands, 3 runs: 1 to 2 s each on 4 vCPUs (AMD EPYC), summing to 4 s.", "HSE06+SOC single point with band energies, 2 runs (18 atoms, 18 k-points, light settings): 2.1 min (bands at 12 k-points) and 5.7 min (bands at 18 k-points) on 16 vCPUs.", "r²SCAN+SOC single point with band energies, 2 runs (18 atoms, 75 k-points, bands at 97 k-points): 58 to 71 s each on 16 vCPUs (Intel Xeon).", "BoltzTraP2, band interpolation and Boltzmann transport, 3 runs (18 atoms, 24 bands): from 28 s to 35 s (both of those: 281 irreducible k-points) on 4 vCPUs (AMD EPYC), summing to 93 s.", "BoltzTraP2, band interpolation and search for valleys (18 atoms, 24 bands, 93 irreducible k-points): 3 s on 4 vCPUs (AMD EPYC).", "Together these used 3.2 vCPU-hours."]}}